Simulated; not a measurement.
{"formula": "TlCdPuBr6", "space_group": "P-31c", "property": "electric field gradients and quadrupole couplings", "method": {"name": "r²SCAN+U (U = 1 eV on Pu)", "program": "dft", "known_error": "In our tests on 74 crystals, none a known magnet or with a U, 83 quadrupole couplings lay typically 10% from the measured ones, but small ones can be far off, and in four salts with nearly degenerate d orbitals Fe's Mössbauer splittings were mostly 1.6 to 3 times too large."}, "notes": ["The gradients are for atoms at rest. Vzz is the tensor's principal value of largest size. A coupling is the size of eQVzz/h, for the isotope's tabulated quadrupole moment Q (Stone, IAEA, INDC(NDS)-0833, 2021).", "Spin–orbit coupling is left out, which can move the gradients at and beside Tl and Pu. In our tests it moved some heavy elements' by next to nothing, and Bi's in Bi₂Se₃ by over half.", "We haven't compared a gradient at Tl with measurement, so the known error doesn't cover it.", "The remaining notes are on the crystal's structure and ground state.", "With spin–orbit coupling a gap in r²SCAN+U is usually too narrow, so it needn't be nearer the real one than the gap without.", "r²SCAN+U can choose the wrong magnetic order, or give one to a crystal that really has none."], "caution": "Some of these results are doubtful; see the notes after them.", "structure": {"cell": {"a": 7.348, "c": 14.271}, "sites": [["Tl", "2b", 0, 0, 0], ["Cd", "2c", "1/3", "2/3", 0.25], ["Pu", "2d", "2/3", "1/3", 0.25], ["Br", "12i", 0.0106, 0.3724, 0.1362]], "relaxed_in": "r²SCAN+U (U = 1 eV on Pu)", "starting_structure": "a calculated one from the Alexandria database"}, "values": {"sites": {"Tl": {"Vzz_1e21_V_per_m2": -1.54, "asymmetry": 0.48}, "Cd": {"Vzz_1e21_V_per_m2": -0.32, "asymmetry": 0.99}, "Pu": {"Vzz_1e21_V_per_m2": null}, "Br": {"Vzz_1e21_V_per_m2": -13.7, "asymmetry": 0.51, "Vzz_axis": "at 87° to its shortest bond (to Cd)", "isotope": "79Br", "quadrupole_coupling_size_MHz": 102, "highest_NQR_line_MHz": 53.1}}}, "ground_state": {"method": "r²SCAN+U", "program": "dft", "energy_above_hull_meV_per_atom": 31, "magnetic_order": "ferromagnetic", "kind_of_order_is_decided_in_this_method": false}, "notes_on_the_results": {"notes": ["In 10²¹ V/m², Vzz comes out as +8.13 (asymmetry 0.34) at Pu. That isn't given as a value, since the f shell may be partly filled, and this calculation can't be relied on for which of its orbitals are filled.", "By Löwdin's projections, Br's p orbital along the axis of Vzz holds 1.88 electrons, and the two across it 1.78 each on average. These counts move charge from anions to cations, so they compare only between sites with like neighbours, and to about 0.03 electron. In our tests an imbalance of under 0.2 electron followed the gradient poorly.", "The gradients are those of the magnetic state, whose order, uneven filling of the orbitals or slight distortion can give a site a gradient or an asymmetry that the structure's symmetry forbids. Where it makes a site's atoms differ, the largest is given. Vzz runs from −13.7 to −12.6 at Br. An NQR line leaves out the hyperfine field of that order, which would split it.", "Where the asymmetry is near 1, Vzz's sign and axis say little.", "The remaining notes are on the crystal's structure and ground state.", "The ground state's moments on plutonium are the spins alone, without the orbital moments that spin–orbit coupling brings. The real moments on plutonium, and their order, may be quite different, or they may vanish.", "The magnetic order is undecided, since the lowest states are too close to rank with confidence. The spins lie 7.3 Å or more apart and hardly couple, so they would be paramagnetic at all but the lowest temperatures.", "An order of the f orbitals strains the crystal by up to 0.3% and shifts atoms by up to 0.02 Å, which is averaged out in the structure that is given.", "The electrons with a U may settle in several states, and this is the lowest that a search found in this cell."]}, "run_times": {"this_property": ["r²SCAN+U single point with electric field gradients (18 atoms, 60 k-points, spin-polarised): 33 s on 16 vCPUs (AMD EPYC).", "r²SCAN+U single point (18 atoms, 60 k-points, spin-polarised): 1.8 min on 16 vCPUs (Intel Xeon).", "Together these used 38 vCPU-minutes."]}}